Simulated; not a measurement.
{"formula": "Sr2HfO4", "space_group": "P4_2/ncm", "property": "effective masses", "method": {"name": "r²SCAN without spin–orbit coupling or phonons, as the bare bands' conductivity masses, averaged over each edge's carriers at 300 K", "program": "The DFT code and BoltzTraP2 26.3.1", "known_error": "We have no test on bands as narrow as its holes', whose masses depend strongly on the functional, and whose real carriers often hop as small polarons, while in our tests the electrons' masses of 12 semiconductors were 8% off HSE06's."}, "notes": ["A carrier's mass is the harmonic mean over directions.", "The distance to the next band is the least at one k-point, among the states within 0.1 eV of the edge.", "Coordinates of k are in the reciprocal axes of the conventional cell.", "The remaining notes are on the crystal's structure and ground state.", "The gap in r²SCAN is typically 20 to 30% too narrow, by our tests."], "values": {"electron_mass_mₑ": 0.57, "electron_masses_by_direction_mₑ": {"in the ab plane": 0.4, "along c": 4.8}, "electron_density_of_states_mass_mₑ": 0.87, "effective_density_of_conduction_states_at_300_K_per_cm3": 2e+19, "conduction_bottom_at": "Γ", "distance_to_the_next_conduction_band_eV": 0.0, "hole_mass_mₑ": 5.5, "hole_masses_by_direction_mₑ": {"in the ab plane": 5.0, "along c": 6.8}, "hole_density_of_states_mass_mₑ": 12, "effective_density_of_valence_states_at_300_K_per_cm3": 1.1e+21, "valence_top_at": "near k = (0.28, 0.28, 0.5)", "distance_to_the_next_valence_band_eV": 0.0}, "structure": {"origin_choice": 2, "cell": {"a": 5.821, "c": 12.575}, "sites": [["Sr", "8i", 0.0139, 0.0139, 0.1483], ["Hf", "4c", 0, 0, 0.5], ["O", "4a", 0.75, 0.25, 0], ["O", "4e", 0.25, 0.25, 0.4736], ["O", "8i", 0.0444, 0.0444, 0.6636]], "relaxed_in": "r²SCAN", "starting_structure": "a calculated one from the Materials Project"}, "ground_state": {"method": "r²SCAN", "program": "dft", "energy_above_hull_meV_per_atom": 11, "magnetic_order": "none"}, "run_times": {"this_property": ["r²SCAN single point with band energies, 6 runs (28 atoms, 32 k-points): from 12 s (bands at 24 k-points) to 44 s (bands at 320 k-points) on 16 vCPUs (AMD EPYC), summing to 3.1 min.", "r²SCAN single point with band energies (28 atoms, 32 k-points, bands at 1 k-point): 13 s on 4 vCPUs (AMD EPYC).", "BoltzTraP2, band interpolation and Boltzmann transport (28 atoms, 16 bands, 442 irreducible k-points): 10 s on 4 vCPUs (AMD EPYC).", "Together these used 51 vCPU-minutes."]}}